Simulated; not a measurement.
{"formula": "Sr2CoGe2O7", "space_group": "P-42_1m", "property": "relaxed structure and formation energy", "method": {"name": "r²SCAN+U (U = 2.3 eV on Co)", "program": "dft", "known_error": "On oxides and halides with a U in our tests, it missed measured formation enthalpies by 0.03 eV per atom and volumes by 1% on average."}, "notes": ["A learned potential took the relaxation's first steps, and DFT finished it. No distortion of lower symmetry was looked for, except any that an order of spins or orbitals brings, so the crystal may be unstable against one.", "The hull is built from a list of measured and predicted phases of these elements, in the same method. Most of those were relaxed by a learned potential and then loosely by DFT, which in a few left the potential's cell as it was.", "The energies of the metals with a U, and of O₂, F₂ and Cl₂, each have a shift that is fitted to measured formation enthalpies.", "A label such as O1 counts that element's sites, in the structure's order.", "Our list of phases has no other structure of this formula, so none was compared.", "In our tests on oxides, the gap in r²SCAN with a U missed measured ones by 0.5 eV on average, and was about as often too wide as too narrow.", "r²SCAN+U can choose the wrong magnetic order, or give one to a crystal that really has none."], "caution": "Some of these results are doubtful; see the notes after them.", "values": {"formation_energy_eV_per_atom": -2.394, "energy_above_hull_meV_per_atom": 0, "band_gap_eV": 2.62, "gap_is_direct": false, "least_direct_gap_eV": 2.69, "density_g_per_cm3": 4.58, "volume_Å3_per_atom": 14.86, "magnetic_order": "antiferromagnetic", "kind_of_order_is_decided_in_this_method": true, "net_moment_μB_per_formula_unit": 0.0, "dimensions_of_bonding": 3, "is_polar": false, "nearest_neighbours_Å": {"Ge–O": 1.72, "Co–O": 1.96, "Sr–O": 2.57}, "neighbours": {"Sr": "8 O at 2.57 to 2.86 Å", "Co": "4 O at 1.96 Å [CoO₄ tetrahedron]", "Ge": "4 O (1 at 1.72, 2 at 1.76 and 1 at 1.79 Å) [GeO₄ tetrahedron, angles 99 to 120°]", "O1": "2 Ge at 1.79 Å (134° apart) and 2 Sr at 2.58 Å", "O2": "1 Ge at 1.72 Å and 3 Sr (1 at 2.59 and 2 at 2.76 Å)", "O3": "1 Ge at 1.76 Å, 1 Co at 1.96 Å (Ge–O–Co 116°) and 2 Sr at 2.57 and 2.86 Å"}, "shortest_distances_of_other_pairs_Å": {"Co–Ge": 3.16, "Sr–Ge": 3.25, "Ge–Ge": 3.3, "Sr–Sr": 3.83}, "lowest_mixture_of_other_formulas": [{"formula": "SrGeO3", "space_group": "P-1", "share_of_atoms": 0.833, "formation_energy_eV_per_atom": -2.61, "structure_is_from": "the Materials Project"}, {"formula": "CoO", "space_group": "P6_3mc", "share_of_atoms": 0.167, "formation_energy_eV_per_atom": -1.233, "structure_is_from": "the Materials Project"}], "energy_above_that_mixture_meV_per_atom": -13}, "measured": ["Measured at an unlisted temperature: a = 8.169 Å and c = 5.325 Å (Endo et al., Inorganic Chemistry, 2012; COD 4328648). The relaxed volume is 0.4% larger. In the measured cell, the relaxed fractional coordinates put every atom within 0.06 Å of its measured place.", "Measured: saturation moment per atom 0.285 μB (in a saturating field, in the basal plane, 1.4 K, pulsed-field magnetization).", "Measured: saturation moment per atom 0.275 μB (in a saturating field, along c, 1.4 K, pulsed-field magnetization).", "Measured: volume 14.81 Å³/atom (diffraction)."], "structure": {"cell": {"a": 8.182, "c": 5.328}, "sites": [["Sr", "4e", 0.1653, 0.6653, 0.4933], ["Co", "2a", 0, 0, 0], ["Ge", "4e", 0.3574, 0.8574, 0.0496], ["O", "2c", 0, 0.5, 0.8179], ["O", "4e", 0.3615, 0.8615, 0.7264], ["O", "8f", 0.0815, 0.1798, 0.7909]], "relaxed_in": "r²SCAN+U (U = 2.3 eV on Co)", "before_relaxation": {"source": "a measured one from the Crystallography Open Database", "space_group": "P-42_1m", "cell": {"a": 8.169, "c": 5.325}, "sites": [["Sr", "4e", 0.165, 0.665, 0.4929], ["Co", "2a", 0, 0, 0], ["Ge", "4e", 0.3577, 0.8577, 0.0478], ["O", "2c", 0, 0.5, 0.8168], ["O", "4e", 0.3617, 0.8617, 0.7258], ["O", "8f", 0.0858, 0.1807, 0.7979]]}}, "notes_on_the_results": {"notes": ["One compound that might be among its lowest competing phases, Co₂₉Ge₁₃O₅₆ (from the Materials Project, space group R3, with 98 atoms in its primitive cell), went uncalculated, so the energy above the hull may be too low.", "The formation energy is relative to fcc Sr (ferromagnetic in r²SCAN+U, unlike the real metal; the moments lower it by about 8 meV per atom), Co's fitted energy, diamond Ge and O₂'s fitted energy.", "The CoO in the mixture lies 4 meV per atom below its usual form, which is in space group Fm-3m (COD 1533087).", "The relaxed crystal is itself among the listed phases, and the Materials Project or the COD lists a sample in its space group.", "Occupations of the d shells' natural orbitals, out of 1 for each spin, with U = 2.3 eV on Co: Co, majority 1.00 × 2, 0.99 × 3 and minority 1.00, 0.99, 0.10, 0.09 × 2.", "The electrons with a U may settle in several states, and this is the lowest that a search found in this cell.", "The band gap is indirect, from M to Γ. The least direct gap lies at Γ."]}, "run_times": {"relaxation_and_ground_state": ["r²SCAN+U single point, 9 runs (24 atoms): from 16 s (24 k-points, light settings) to 91 s (24 k-points, spin-polarised) on 4 vCPUs, summing to 6.0 min.", "r²SCAN+U single point, 6 runs (spin-polarised): from 21 s (48 atoms, 12 k-points, light settings) to 80 s (24 atoms, 175 k-points) on 16 vCPUs, summing to 4.5 min.", "r²SCAN+U search for the lowest filling of the orbitals, 2 runs (24 atoms, 8 k-points, spin-polarised, light settings): 32 to 54 s each on 4 vCPUs.", "r²SCAN+U relaxation (24 atoms, 24 k-points, spin-polarised, 7 steps): 3.0 min on 16 vCPUs (Intel Xeon).", "r²SCAN+U single point with band energies, 2 runs (24 atoms, 175 k-points, spin-polarised): 41 s (bands at 15 k-points) and 52 s (bands at 43 k-points) on 16 vCPUs (AMD EPYC).", "Together these used 2.9 vCPU-hours."]}}